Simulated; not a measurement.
{"formula": "Sr3Cu6P5", "space_group": "Pmmn", "property": "relaxed structure and formation energy", "method": {"name": "r²SCAN", "program": "dft", "known_error": "On compounds other than oxides and halides in our tests, it missed measured formation enthalpies by 0.06 eV per atom and volumes by 1.6% on average. Its competing phases and elements may have used any of our builds. Put on one zero, their energies agreed within 0.13 meV per atom in nine of ten, but about one magnetic run in fifty ended in another state."}, "notes": ["A learned potential took the relaxation's first steps, and DFT finished it. No distortion of lower symmetry was looked for, except any that an order of spins or orbitals brings, so the crystal may be unstable against one.", "The hull is built from a list of measured and predicted phases of these elements, in the same method. Most of those were relaxed by a learned potential and then loosely by DFT, which in a few left the potential's cell as it was.", "In our tests the cohesive energies of 22 transition metals missed by 0.4 eV per atom on average, and a compound carries its elements' errors in proportion.", "The states at the Fermi level are averaged over about 0.1 eV.", "A label such as Sr1 counts that element's sites, in the structure's order.", "The formation energy is relative to fcc Sr (ferromagnetic in r²SCAN, unlike the real metal; the moments lower that metal by about 8 meV per Sr atom), fcc Cu and black P (measured enthalpies usually start from red P or else from white P, which lies higher).", "Our list of phases has no other structure of this formula, so none was compared."], "values": {"formation_energy_eV_per_atom": -0.629, "energy_above_hull_meV_per_atom": 51, "cohesive_energy_eV_per_atom": 3.89, "band_gap_eV": 0.0, "states_at_fermi_level_per_eV_per_atom": 0.33, "unenhanced_sommerfeld_coefficient_mJ_per_K2_per_mol_of_atoms": 0.78, "density_g_per_cm3": 5.48, "volume_Å3_per_atom": 17.28, "magnetic_order": "none", "dimensions_of_bonding": 3, "is_polar": false, "nearest_neighbours_Å": {"Cu–P": 2.32, "Cu–Cu": 2.47, "Sr–P": 3.05}, "neighbours": {"Sr1": "6 P (4 at 3.05 and 2 at 3.09 Å) and 6 Cu (2 at 3.08, 2 at 3.18 and 2 at 3.21 Å) [SrP₆ trigonal prism; 1 more P at 3.58 Å]", "Sr2": "6 P (2 at 3.07, 2 at 3.10 and 2 at 3.16 Å) and 7 Cu at 3.09 to 3.30 Å [SrP₆ trigonal prism; 1 more P at 3.61 Å]", "Cu1": "2 Cu at 2.47 Å, 4 P at 2.56 Å and 4 Sr (2 at 3.17 and 2 at 3.21 Å)", "Cu2 and Cu3": "4 P at 2.32 to 2.46 Å and 4 Cu at 2.73 to 2.87 Å [CuP₄ tetrahedron, angles 106 to 117°]", "Cu4": "4 P (2 at 2.38, 1 at 2.44 and 1 at 2.50 Å), 1 Cu at 2.47 Å and 2 Sr at 3.09 Å [CuP₄, with angles of 91, 112 and 119°]", "P1": "4 Cu (2 at 2.32 and 2 at 2.38 Å) and 4 Sr at 3.10 Å", "P2": "5 Cu (2 at 2.38, 1 at 2.44 and 2 at 2.56 Å) and 3 Sr (1 at 3.09 and 2 at 3.16 Å)", "P3": "5 Cu at 2.41 to 2.50 Å and 4 Sr (2 at 3.05 and 2 at 3.07 Å)"}, "shortest_distances_of_other_pairs_Å": {"Sr–Sr": 3.77}, "lowest_mixture_of_other_formulas": [{"formula": "SrCu3P2", "space_group": "C2/m", "share_of_atoms": 0.571, "formation_energy_eV_per_atom": -0.556, "structure_is_from": "Alexandria"}, {"formula": "SrCuP", "space_group": "P6_3/mmc", "share_of_atoms": 0.214, "formation_energy_eV_per_atom": -0.958, "structure_is_from": "the Materials Project"}, {"formula": "Sr2Cu3P4", "space_group": "Ibam", "share_of_atoms": 0.214, "formation_energy_eV_per_atom": -0.734, "structure_is_by_analogy": true}], "energy_above_that_mixture_meV_per_atom": 51}, "structure": {"origin_choice": 2, "cell": {"a": 3.957, "b": 12.077, "c": 10.127}, "sites": [["Sr", "2a", 0.25, 0.25, 0.2454], ["Sr", "4e", 0.25, 0.5939, 0.2524], ["Cu", "2b", 0.25, 0.75, 0.5043], ["Cu", "2b", 0.25, 0.75, 0.9871], ["Cu", "4e", 0.25, 0.0778, 0.0074], ["Cu", "4e", 0.25, 0.5657, 0.6107], ["P", "2a", 0.25, 0.25, 0.8923], ["P", "4e", 0.25, 0.1163, 0.506], ["P", "4e", 0.25, 0.5779, 0.8569]], "relaxed_in": "r²SCAN", "before_relaxation": {"source": "a calculated one from the Alexandria database", "space_group": "Pmmn", "origin_choice": 2, "cell": {"a": 3.982, "b": 12.131, "c": 10.172}, "sites": [["Sr", "2a", 0.25, 0.25, 0.2454], ["Sr", "4e", 0.25, 0.5939, 0.2509], ["Cu", "2b", 0.25, 0.75, 0.5028], ["Cu", "2b", 0.25, 0.75, 0.9869], ["Cu", "4e", 0.25, 0.0778, 0.0074], ["Cu", "4e", 0.25, 0.5646, 0.611], ["P", "2a", 0.25, 0.25, 0.8913], ["P", "4e", 0.25, 0.1163, 0.5065], ["P", "4e", 0.25, 0.5781, 0.8564]]}}, "notes_on_the_results": {"notes": ["Through its 6 P, Sr1 shares edges with 4 Sr and 10 Cu, and corners with 8 Sr (Sr–P–Sr 135 to 139°) and 10 Cu. Through its 6 P, Sr2 shares faces with 2 Sr, edges with 2 Sr and 8 Cu, and corners with 6 Sr (Sr–P–Sr 124 to 139°) and 12 Cu. Through its 4 P, each Cu shares edges with 4 to 5 Sr and 3 to 4 Cu, and corners with 3 to 8 Sr and 6 to 10 Cu (Cu–P–Cu 109 to 142°).", "No lower state came from starting with parallel spins."]}, "run_times": {"relaxation_and_ground_state": ["The learned potential PET-MAD, first guess at the structure, which DFT may not use (28 atoms): 19 s on 4 vCPUs (Intel Xeon).", "r²SCAN single point (28 atoms, 20 k-points, spin-polarised): 84 s on 4 vCPUs (Intel Xeon).", "r²SCAN single point, 4 runs (28 atoms): from 10 s to 30 s (both of those: 84 k-points, spin-polarised, light settings) on 16 vCPUs, summing to 70 s.", "r²SCAN relaxation (28 atoms, 84 k-points, 6 steps): 14 s on 16 vCPUs (AMD EPYC).", "r²SCAN single point with band energies (28 atoms, 96 k-points, bands at 117 k-points): 24 s on 16 vCPUs (AMD EPYC).", "Together these used 36 vCPU-minutes."]}}